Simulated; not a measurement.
{"material": "amorphous SiO₂/largely crystalline HfO₂ with an oxide layer of 75% Mo and 25% Pa", "family": "dipole layers between amorphous silica and largely crystalline hafnia", "design": {"dopant": "Pa", "codopant": "Mo", "share": 75}, "added_cations_1e14_per_cm2": {"Mo": 5.44, "Pa": 1.81}, "method": "Learned potentials made this structure. NEP89 quenched the two films, and PET-MAD relaxed them, and then, with every mass set to 25 u, melted the middle of the stack at 5000 K, held it at 3200 K for 4.5 ps, cooled it to 1400 K in 9 ps and then to 100 K, and relaxed it. r²SCAN at 500 eV (PAW, Γ point, dipole correction) then relaxed it for up to 12 steps, towards 0.12 eV/Å. Atoms tagged 0 stayed where the potentials put them, and those tagged 2 moved as one body. The undoped stacks' and crystalline oxides' values were calculated beforehand in the DFT code, with the same PAW files. A threshold shift is the vacuum step of a blank, which is the same stack with a layer of HfO₂, less this stack's.", "check_against_measurements": "This method missed its check: for six elements, differences between mean shifts were 0.32 V off, where 0.25 was allowed and predicting no change gives 0.44. That supports a large change's direction, and not its size. The other quantities are unchecked. No measured shift was compared for Mo. No measured shift was compared for Pa.", "limits": "There is no silicon channel, gate metal or fixed charge, and the layer was put at the interface by hand. The potentials have no explicit long-range electrostatics. PET-MAD's energies favour large dipoles more than r²SCAN's do, so it probably exaggerates differences between layers. The slab's free faces can set its gap. The melt's height is fixed by an assumed volume for each oxide, which the added thickness mostly repeats.", "note": "This is one small glass. Its step scatters from glass to glass by 0.6 to 1.2 V, depending on the layer, so only the mean of many is a prediction. A state's shares are as the DFT code divides it among the atoms, and another division would give other shares.", "zero_of_the_shifts": "The blank only adds HfO₂ to HfO₂, which should shift nothing, yet its vacuum step lies 0.26 ± 0.05 V from that of the stack with no layer, for an unknown cause. So the zero of these shifts is unsure by about that much, and those from the blank were mostly more negative than the measured ones. This layer's mean shift is negative from the blank and positive from the stack with no layer, so the calculation doesn't show which way it moves a threshold.", "threshold_shift_of_all_cells_V": {"mean": -0.238, "standard_error": 0.08, "cells": 124, "mean_from_the_stack_with_no_layer": 0.026}, "r2SCAN": {"vacuum_step_hafnia_less_silica_eV": -1.087, "slab_gap_eV": 2.348, "highest_filled_state_shares": {"O": 0.95, "Si": 0.0, "Hf": 0.05, "Pa": 0.0, "Mo": 0.0}, "lowest_empty_state_shares": {"O": 0.34, "Si": 0.0, "Hf": 0.03, "Pa": 0.12, "Mo": 0.51}, "threshold_shift_V": -0.309, "largest_force_left_eV_per_angstrom": 0.075, "dopants": {"Mo": {"effective_coordination_number": 4.15, "oxygen_bond_angstrom": 1.801, "share_of_its_oxygens_on_Si": 0.04, "share_of_its_oxygens_on_Hf": 0.62}, "Pa": {"effective_coordination_number": 6.36, "oxygen_bond_angstrom": 2.23, "share_of_its_oxygens_on_Si": 0.0, "share_of_its_oxygens_on_Hf": 0.64}}, "Si_O_Si_bridges": 46, "oxygens_on_one_Si": 4, "O_O_bonds": 0}, "structure_from_the_learned_potentials": {"cell_angstrom": [10.5, 10.5, 31.0], "elements": "O O Si O Si O O O O O Si Si O O O O O O O Si O O Si O O O O O Si O O O O Si O Si O Si O O Si O O O Si O O O Si O Si Si Si Si Si O O O O O O O O O Si Si Si Si O Si O Si O O O Hf O O O O O O O Hf Hf O O O O O Hf Hf O O O O O O Hf Hf O O Hf O Hf O O Hf Hf O Hf Hf O O Hf O Hf O O Hf O O O O O O Hf O Hf O O Hf O O O Hf O Hf Hf O O Hf Hf O O Pa O Mo O O O O O O O O O Pa Mo O Mo O O Mo O O O O O O O O Mo Mo O", "tags": "1110110010000111110001001100101010111010100110110100000000110000011111112122121211122221112122111121111112211221122212222121222211221112112221121111111111111111111111111111111", "positions_angstrom": [[2.764, 3.839, 11.955], [10.241, 4.631, 9.732], [1.329, 0.724, 9.503], [2.556, 7.418, 8.904], [2.555, 2.264, 11.951], [10.42, 10.213, 12.566], [2.048, 0.667, 8.077], [3.734, 3.728, 6.144], [1.346, 9.656, 9.998], [0.396, 8.59, 7.86], [4.088, 7.032, 8.554], [5.14, 9.681, 7.025], [4.251, 5.845, 7.467], [9.408, 5.088, 16.959], [5.398, 10.233, 12.965], [7.6, 3.96, 12.823], [0.153, 7.296, 10.065], [0.831, 5.637, 11.898], [7.866, 5.01, 7.755], [4.957, 4.532, 6.828], [5.914, 10.472, 8.227], [10.375, 1.455, 9.323], [1.022, 4.642, 8.718], [4.654, 8.32, 7.764], [8.342, 10.4, 9.26], [6.255, 9.263, 10.438], [7.579, 8.41, 8.055], [7.849, 2.363, 8.494], [1.165, 0.32, 13.431], [9.134, 9.117, 5.983], [5.725, 0.153, 19.941], [1.551, 3.405, 7.806], [7.305, 4.091, 10.14], [1.189, 8.236, 9.208], [6.644, 10.157, 16.55], [10.18, 5.921, 10.778], [5.576, 7.832, 12.364], [7.139, 3.821, 8.574], [3.404, 6.343, 11.811], [9.204, 5.132, 5.612], [2.313, 5.24, 11.36], [6.347, 9.361, 5.95], [3.873, 10.435, 6.352], [2.252, 5.024, 9.728], [6.295, 9.247, 12.063], [7.524, 7.031, 5.868], [5.974, 5.47, 11.738], [2.243, 1.632, 10.489], [2.306, 0.413, 6.494], [3.927, 1.722, 12.602], [7.704, 5.474, 6.206], [7.001, 9.549, 9.05], [0.225, 5.644, 5.999], [2.143, 3.384, 6.264], [7.676, 8.526, 6.43], [5.615, 3.677, 8.045], [6.231, 4.824, 5.8], [2.024, 1.841, 5.76], [4.987, 6.824, 9.853], [1.32, 1.862, 12.917], [0.423, 7.21, 5.543], [0.58, 5.734, 7.593], [1.295, 9.807, 5.828], [1.266, 4.502, 5.435], [0.193, 8.676, 6.268], [4.952, 6.654, 11.466], [7.441, 4.894, 11.501], [8.766, 1.408, 9.581], [8.682, 5.948, 11.388], [8.882, 0.326, 12.483], [8.624, 1.41, 11.25], [4.043, 0.395, 13.533], [9.139, 6.915, 23.731], [7.85, 9.561, 12.394], [7.39, 9.668, 25.504], [5.642, 8.379, 25.124], [3.402, 9.637, 19.67], [2.144, 4.395, 23.541], [3.814, 5.576, 21.842], [3.893, 1.985, 25.563], [5.2, 2.56, 20.932], [2.113, 1.303, 20.382], [7.33, 5.765, 21.844], [9.146, 3.137, 25.129], [0.391, 0.551, 24.03], [5.647, 4.387, 23.544], [0.395, 1.985, 25.558], [6.04, 5.159, 19.598], [0.243, 0.204, 21.839], [7.456, 0.426, 21.983], [9.14, 8.38, 25.123], [8.948, 9.622, 21.461], [3.887, 9.67, 25.498], [7.391, 7.228, 25.551], [7.917, 8.513, 18.306], [3.512, 8.121, 21.722], [9.292, 8.087, 20.138], [2.402, 6.541, 19.65], [7.391, 5.796, 24.024], [7.128, 1.582, 20.332], [3.933, 0.271, 21.9], [7.567, 3.32, 21.239], [5.252, 9.188, 21.29], [5.099, 7.995, 16.563], [2.117, 9.881, 21.363], [3.888, 7.23, 25.55], [3.891, 4.425, 25.496], [0.218, 1.484, 19.697], [9.391, 1.136, 15.752], [0.387, 9.671, 25.495], [3.89, 5.798, 24.024], [7.36, 7.005, 19.886], [6.578, 2.354, 18.521], [7.395, 1.983, 25.565], [3.892, 0.551, 24.036], [0.393, 4.426, 25.492], [4.011, 1.375, 19.79], [5.645, 9.638, 23.546], [2.142, 6.918, 23.726], [5.646, 3.134, 25.131], [2.144, 1.666, 23.742], [7.844, 2.108, 16.42], [5.641, 6.912, 23.734], [1.096, 8.096, 21.462], [2.139, 9.641, 23.54], [9.144, 4.39, 23.541], [2.144, 3.137, 25.127], [5.644, 1.662, 23.749], [2.444, 0.791, 16.536], [0.263, 7.591, 17.736], [9.142, 1.666, 23.745], [7.393, 0.549, 24.037], [0.652, 5.651, 21.811], [4.147, 1.11, 17.737], [7.304, 4.753, 15.575], [2.14, 8.382, 25.12], [1.45, 4.468, 17.867], [5.681, 4.43, 21.414], [0.39, 5.8, 24.019], [7.396, 4.424, 25.499], [9.135, 9.641, 23.544], [9.225, 4.51, 21.339], [5.875, 1.517, 16.563], [0.392, 7.23, 25.546], [1.033, 1.571, 17.777], [3.644, 8.058, 18.213], [9.462, 2.916, 18.48], [9.915, 8.873, 18.415], [2.575, 9.325, 17.034], [8.703, 0.998, 13.94], [3.574, 5.854, 17.285], [8.86, 0.498, 19.86], [8.69, 5.407, 19.603], [5.365, 7.815, 19.579], [10.436, 2.898, 15.656], [5.259, 3.686, 16.856], [9.589, 10.035, 17.036], [7.284, 4.413, 17.912], [3.525, 4.077, 17.396], [6.977, 6.449, 17.666], [6.409, 3.976, 14.286], [2.781, 2.984, 16.198], [3.571, 3.404, 19.032], [2.204, 6.653, 21.365], [10.331, 2.999, 20.903], [0.655, 9.798, 19.376], [5.966, 2.284, 14.651], [4.971, 4.833, 14.104], [2.619, 10.085, 13.228], [4.068, 0.644, 15.147], [0.914, 0.408, 15.051], [7.705, 7.902, 15.322], [10.483, 3.756, 17.236], [6.868, 8.336, 16.706], [7.154, 8.44, 21.375]]}, "structure_after_r2SCAN": {"cell_angstrom": [10.5, 10.5, 31.0], "elements": "O O Si O Si O O O O O Si Si O O O O O O O Si O O Si O O O O O Si O O O O Si O Si O Si O O Si O O O Si O O O Si O Si Si Si Si Si O O O O O O O O O Si Si Si Si O Si O Si O O O Hf O O O O O O O Hf Hf O O O O O Hf Hf O O O O O O Hf Hf O O Hf O Hf O O Hf Hf O Hf Hf O O Hf O Hf O O Hf O O O O O O Hf O Hf O O Hf O O O Hf O Hf Hf O O Hf Hf O O Pa O Mo O O O O O O O O O Pa Mo O Mo O O Mo O O O O O O O O Mo Mo O", "tags": "1110110010000111110001001100101010111010100110110100000000110000011111112122121211122221112122111121111112211221122212222121222211221112112221121111111111111111111111111111111", "positions_angstrom": [[2.691, 3.816, 11.987], [10.236, 4.623, 9.728], [1.32, 0.718, 9.5], [2.556, 7.418, 8.904], [2.49, 2.242, 11.972], [10.35, 10.173, 12.51], [2.048, 0.667, 8.077], [3.734, 3.728, 6.144], [1.345, 9.654, 9.998], [0.396, 8.59, 7.86], [4.088, 7.032, 8.554], [5.14, 9.681, 7.025], [4.251, 5.845, 7.467], [9.273, 4.948, 16.985], [5.323, 10.208, 12.933], [7.569, 3.893, 12.816], [0.146, 7.288, 10.057], [0.809, 5.639, 11.897], [7.866, 5.01, 7.755], [4.957, 4.532, 6.828], [5.914, 10.472, 8.227], [10.364, 1.443, 9.325], [1.022, 4.642, 8.718], [4.654, 8.32, 7.764], [8.339, 10.395, 9.264], [6.228, 9.246, 10.419], [7.579, 8.41, 8.055], [7.849, 2.363, 8.494], [1.091, 0.255, 13.388], [9.134, 9.117, 5.983], [5.495, -0.012, 19.943], [1.551, 3.405, 7.806], [7.279, 4.09, 10.142], [1.189, 8.236, 9.208], [6.476, 9.973, 16.475], [10.165, 5.914, 10.772], [5.534, 7.818, 12.353], [7.139, 3.821, 8.574], [3.393, 6.304, 11.825], [9.204, 5.132, 5.612], [2.286, 5.22, 11.373], [6.347, 9.361, 5.95], [3.873, 10.435, 6.352], [2.244, 5.015, 9.74], [6.242, 9.232, 12.042], [7.524, 7.031, 5.868], [5.973, 5.461, 11.767], [2.212, 1.628, 10.497], [2.306, 0.413, 6.494], [3.853, 1.701, 12.64], [7.704, 5.474, 6.206], [7.001, 9.549, 9.05], [0.225, 5.644, 5.999], [2.143, 3.384, 6.264], [7.676, 8.526, 6.43], [5.615, 3.677, 8.045], [6.231, 4.824, 5.8], [2.024, 1.841, 5.76], [4.976, 6.795, 9.857], [1.251, 1.81, 12.921], [0.423, 7.21, 5.543], [0.58, 5.734, 7.593], [1.295, 9.807, 5.828], [1.266, 4.502, 5.435], [0.193, 8.676, 6.268], [4.933, 6.622, 11.466], [7.429, 4.867, 11.516], [8.755, 1.406, 9.58], [8.671, 5.919, 11.402], [8.825, 0.305, 12.46], [8.584, 1.408, 11.244], [3.958, 0.335, 13.51], [8.877, 6.743, 23.71], [7.79, 9.546, 12.384], [7.127, 9.496, 25.483], [5.38, 8.207, 25.104], [3.177, 9.451, 19.663], [1.882, 4.223, 23.52], [3.558, 5.409, 21.806], [3.631, 1.813, 25.542], [4.967, 2.39, 20.911], [1.871, 1.134, 20.345], [7.077, 5.609, 21.814], [8.884, 2.964, 25.108], [0.129, 0.379, 24.009], [5.385, 4.215, 23.523], [0.133, 1.813, 25.537], [5.84, 4.962, 19.559], [-0.008, 0.04, 21.822], [7.21, 0.255, 21.965], [8.878, 8.208, 25.102], [8.704, 9.46, 21.443], [3.624, 9.497, 25.478], [7.128, 7.056, 25.53], [7.693, 8.402, 18.283], [3.264, 7.954, 21.717], [9.05, 7.92, 20.126], [2.128, 6.436, 19.651], [7.129, 5.624, 24.004], [6.897, 1.416, 20.326], [3.678, 0.11, 21.876], [7.319, 3.162, 21.225], [4.998, 9.026, 21.286], [4.884, 7.862, 16.63], [1.86, 9.709, 21.339], [3.626, 7.058, 25.53], [3.629, 4.253, 25.475], [-0.012, 1.331, 19.666], [9.304, 1.015, 15.752], [0.125, 9.498, 25.474], [3.628, 5.626, 24.004], [7.12, 6.857, 19.872], [6.428, 2.171, 18.496], [7.133, 1.811, 25.544], [3.63, 0.379, 24.016], [0.131, 4.254, 25.471], [3.783, 1.192, 19.78], [5.383, 9.466, 23.525], [1.88, 6.746, 23.706], [5.384, 2.961, 25.11], [1.882, 1.493, 23.721], [7.725, 1.93, 16.428], [5.379, 6.74, 23.713], [0.831, 7.93, 21.485], [1.877, 9.469, 23.52], [8.881, 4.218, 23.52], [1.882, 2.965, 25.106], [5.382, 1.49, 23.728], [2.31, 0.632, 16.52], [0.024, 7.418, 17.744], [8.88, 1.494, 23.724], [7.131, 0.376, 24.017], [0.379, 5.477, 21.788], [3.996, 0.943, 17.726], [7.193, 4.555, 15.613], [1.878, 8.21, 25.099], [1.33, 4.318, 17.851], [5.438, 4.265, 21.377], [0.128, 5.628, 23.998], [7.134, 4.252, 25.478], [8.873, 9.469, 23.523], [8.984, 4.335, 21.338], [5.753, 1.344, 16.564], [0.13, 7.058, 25.526], [0.828, 1.411, 17.703], [3.395, 7.85, 18.229], [9.302, 2.785, 18.447], [9.696, 8.72, 18.405], [2.401, 9.195, 17.062], [8.644, 0.953, 13.927], [3.426, 5.706, 17.337], [8.634, 0.336, 19.841], [8.448, 5.228, 19.585], [5.125, 7.649, 19.563], [10.316, 2.794, 15.62], [5.14, 3.553, 16.888], [9.425, 9.866, 17.003], [7.165, 4.258, 17.91], [3.394, 3.914, 17.392], [6.794, 6.295, 17.67], [6.352, 3.827, 14.259], [2.671, 2.83, 16.184], [3.39, 3.225, 19.012], [1.943, 6.493, 21.377], [10.064, 2.815, 20.898], [0.436, 9.635, 19.378], [5.883, 2.154, 14.651], [4.924, 4.697, 14.074], [2.544, 10.031, 13.155], [3.947, 0.516, 15.134], [0.824, 0.287, 15.005], [7.441, 7.668, 15.285], [10.36, 3.616, 17.216], [6.664, 8.153, 16.689], [6.901, 8.284, 21.353]]}, "run_times": ["melt and quench of 2 cells with the learned potential PET-MAD, 64 runs (175 atoms): 2,319 to 5,600 s each on 4 vCPUs (AMD EPYC, Intel Xeon).", "r²SCAN relaxation, 127 runs (175 atoms): 278 to 2,631 s each on 16 vCPUs (AMD EPYC, Intel Xeon).", "HSE06 single point, 4 runs (175 atoms): 526 to 1,227 s each on 16 vCPUs (AMD EPYC, Intel Xeon)."]}